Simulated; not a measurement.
{"formula": "Ba2MnBr6", "space_group": "P2_1/c", "property": "band gap", "method": {"name": "HSE06, without phonons or spin–orbit coupling", "program": "dft"}, "notes": ["Excitations within a partly filled d shell can absorb light far below this gap.", "Coordinates of k are in the reciprocal axes of the conventional cell.", "The remaining notes are on the crystal's structure and ground state.", "r²SCAN+U+rVV10 can choose the wrong magnetic order, or give one to a crystal that really has none."], "structure": {"cell": {"a": 6.917, "b": 8.281, "c": 12.081, "beta": 123.49}, "sites": [["Ba", "4e", 0.2873, 0.106, 0.7427], ["Mn", "2a", 0, 0, 0], ["Br", "4e", 0.1621, 0.0194, 0.2555], ["Br", "4e", 0.2101, 0.7032, 0.049], ["Br", "4e", 0.3734, 0.1672, 0.0471]], "relaxed_in": "r²SCAN+U+rVV10 (U = 1.7 eV on Mn)", "starting_structure": "a calculated one from the Alexandria database"}, "values": {"band_gap_eV": 4.72, "gap_type": "indirect", "valence_top_at": "zone-boundary point k = (0, 0.5, 0)", "conduction_bottom_at": "zone-boundary point k = (0.5, 0, 0)", "least_direct_gap_eV": 4.75, "least_direct_gap_at": "zone-boundary point k = (0.5, 0, 0)", "sizes_of_the_largest_moments_within_atomic_spheres_μB": {"Mn": 4.53}}, "ground_state": {"method": "r²SCAN+U+rVV10", "program": "dft", "energy_above_hull_meV_per_atom": 5, "band_gap_eV": 4.03, "magnetic_order": "antiferromagnetic"}, "notes_on_the_results": {"on_the_method": {"known_error": "We have no test on such salts of divalent manganese, and in our tests on ten ionic halides without moments, to which it gave 4 to 6 eV, HSE06 was 1.1 to 2.6 eV narrower than the measured band gap."}}, "run_times": {"this_property": ["HSE06 single point with band energies (18 atoms, 12 k-points, bands at 6 k-points, spin-polarised): 28 s on 16 vCPUs (AMD EPYC)."]}}